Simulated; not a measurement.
{"formula": "Zr2Pd2Au", "space_group": "Cmcm", "property": "Bader charges", "method": {"name": "r²SCAN, with Bader's analysis of the density", "program": "our DFT code", "known_error": "In our tests on over 100 crystals, our DFT code's and VASP's mean charges of an element differed by 0.01 e in the median, and by about 0.3 e at most, in perchlorates, where our DFT code's match a calculation with all the electrons."}, "notes": ["A Bader charge is not an oxidation state: in a salt it's usually smaller, and in an alloy it also counts how the atoms share the space.", "Our own script averages the atoms' charges, and gives any maximum of the density on a bond between two like atoms of a non-metal or metalloid to those atoms.", "Electrons between the atoms, as in an electride, count as an atom's unless the density has a maximum there.", "The values leave out spin–orbit coupling."], "values": {"mean_charges_e": {"Zr": 1.72, "Pd": -0.97, "Au": -1.5}, "mean_basin_volumes_Å3": {"Zr": 13.7, "Pd": 19.6, "Au": 24.9}}, "structure": {"cell": {"a": 14.987, "b": 4.981, "c": 4.907}, "sites": [["Zr", "8g", 0.1133, 0.2353, 0.25], ["Pd", "8g", 0.1982, 0.7271, 0.25], ["Au", "4c", 0, 0.7049, 0.25]], "relaxed_in": "r²SCAN", "starting_structure": "a calculated one, made by putting other elements into a structure from the Materials Project or the Crystallography Open Database and relaxing it with the learned potential PET-OMat"}, "ground_state": {"method": "r²SCAN", "program": "our DFT code", "energy_above_hull_meV_per_atom": 37, "magnetic_order": "none"}, "run_times": {"this_property": ["Our DFT code, r²SCAN single point with Bader charges (10 atoms, 480 k-points): 45 s on 4 vCPUs (AMD EPYC)."]}}